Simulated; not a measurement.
{"formula": "Cs3PaU2As6", "space_group": "C2/m", "property": "Bader charges", "method": {"name": "r²SCAN+rVV10, with Bader's analysis of the density", "program": "our DFT code", "known_error": "In our tests on over 100 crystals, our DFT code's and VASP's mean charges of an element differed by 0.01 e in the median, and by about 0.3 e at most, in perchlorates, where our DFT code's match a calculation with all the electrons."}, "notes": ["A Bader charge is not an oxidation state: in a salt it's usually smaller, and in an alloy it also counts how the atoms share the space.", "Our own script averages the atoms' charges, and gives any maximum of the density on a bond between two like atoms of a non-metal or metalloid to those atoms.", "The values leave out spin–orbit coupling.", "The remaining notes are on the crystal's structure and ground state.", "Few compounds of Pa have been made, so a missing competing phase is likelier than usual.", "A partly filled 5f shell has several states in r²SCAN, and a calculation can end in one that is up to 0.1 eV per atom above the lowest, with another gap and another ranking of the magnetic orders.", "The ground state's moments on uranium are the spins alone, without the orbital moments that spin–orbit coupling brings. The real moments on uranium, and their order, may be quite different, or they may vanish.", "With spin–orbit coupling a gap in r²SCAN+rVV10 is usually too narrow, so it needn't be nearer the real one than the gap without.", "r²SCAN+rVV10 can choose the wrong magnetic order, or give one to a crystal that really has none."], "caution": "The crystal's structure or ground state is in some doubt; see the notes after the results.", "values": {"mean_charges_e": {"Cs": 0.73, "Pa": 1.9, "U": 1.75, "As": -1.26}, "mean_basin_volumes_Å3": {"Cs": 38.4, "Pa": 22.1, "U": 21.8, "As": 35.2}}, "structure": {"cell": {"a": 7.39, "b": 12.8, "c": 8.644, "beta": 106.56}, "sites": [["Cs", "2a", 0, 0, 0], ["Cs", "4g", 0, 0.3338, 0], ["Pa", "2d", 0, 0.5, 0.5], ["U", "4h", 0, 0.1667, 0.5], ["As", "4i", 0.222, 0, 0.6705], ["As", "8j", 0.2243, 0.3326, 0.6707]], "relaxed_in": "r²SCAN+rVV10", "starting_structure": "a calculated one from the Alexandria database"}, "ground_state": {"method": "r²SCAN+rVV10", "program": "our DFT code", "energy_above_hull_meV_per_atom": 42, "magnetic_order": "antiferromagnetic"}, "notes_on_the_results": {"notes": ["The remaining notes are on the crystal's structure and ground state.", "At its size, the gap in r²SCAN+rVV10 is typically 20 to 40% too narrow, by our tests, and can be under half the real one."]}, "run_times": {"this_property": ["Our DFT code, r²SCAN+rVV10 single point with Bader charges (12 atoms, 100 k-points, spin-polarised): 51 s on 16 vCPUs (AMD EPYC)."]}}